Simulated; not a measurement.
{"formula": "BaSr3Zn4", "space_group": "P4/mmm", "property": "relaxed structure and formation energy", "method": {"name": "r²SCAN", "program": "dft", "known_error": "On alloys and other crystals with few anions or none in our tests, it missed measured formation enthalpies by 0.05 eV per atom and volumes by 1.5% on average. Its competing phases and elements may have used any of our builds. Put on one zero, their energies agreed within 0.13 meV per atom in nine of ten, but about one magnetic run in fifty ended in another state."}, "notes": ["A learned potential took the relaxation's first steps, and DFT finished it. No distortion of lower symmetry was looked for, except any that an order of spins or orbitals brings, so the crystal may be unstable against one.", "The hull is built from a list of measured and predicted phases of these elements, in the same method. Most of those were relaxed by a learned potential and then loosely by DFT, which in a few left the potential's cell as it was.", "The states at the Fermi level are averaged over about 0.1 eV.", "A label such as Sr1 counts that element's sites, in the structure's order.", "The formation energy is relative to bcc Ba, fcc Sr (ferromagnetic in r²SCAN, unlike the real metal; the moments lower that metal by about 8 meV per Sr atom) and hcp Zn.", "Our list of phases has no other structure of this formula, so none was compared."], "structure": {"cell": {"a": 5.581, "c": 7.827}, "sites": [["Ba", "1a", 0, 0, 0], ["Sr", "1b", 0, 0, 0.5], ["Sr", "1c", 0.5, 0.5, 0], ["Sr", "1d", 0.5, 0.5, 0.5], ["Zn", "4i", 0, 0.5, 0.2594]], "relaxed_in": "r²SCAN", "before_relaxation": {"source": "a calculated one from the Alexandria database", "space_group": "P4/mmm", "cell": {"a": 5.611, "c": 7.9}, "sites": [["Ba", "1a", 0, 0, 0], ["Sr", "1b", 0, 0, 0.5], ["Sr", "1c", 0.5, 0.5, 0], ["Sr", "1d", 0.5, 0.5, 0.5], ["Zn", "4i", 0, 0.5, 0.26]]}}, "values": {"formation_energy_eV_per_atom": -0.156, "energy_above_hull_meV_per_atom": 43, "cohesive_energy_eV_per_atom": 1.82, "band_gap_eV": 0.0, "states_at_fermi_level_per_eV_per_atom": 0.64, "unenhanced_sommerfeld_coefficient_mJ_per_K2_per_mol_of_atoms": 1.5, "density_g_per_cm3": 4.51, "volume_Å3_per_atom": 30.48, "magnetic_order": "none", "dimensions_of_bonding": 3, "is_polar": false, "nearest_neighbours_Å": {"Sr–Zn": 3.37, "Ba–Zn": 3.45}, "neighbours": {"Ba": "8 Zn at 3.45 Å and 6 Sr (2 at 3.91 and 4 at 3.95 Å)", "Sr1": "8 Zn at 3.37 Å, 2 Ba at 3.91 Å and 4 Sr at 3.95 Å", "Sr2": "8 Zn at 3.45 Å, 2 Sr at 3.91 Å and 4 Ba at 3.95 Å", "Sr3": "8 Zn at 3.37 Å and 6 Sr (2 at 3.91 and 4 at 3.95 Å)", "Zn": "6 Sr (4 at 3.37 and 2 at 3.45 Å) and 2 Ba at 3.45 Å"}, "shortest_distances_of_other_pairs_Å": {"Zn–Zn": 3.77}, "lowest_mixture_of_other_formulas": [{"formula": "SrZn", "space_group": "Pnma", "share_of_atoms": 0.625, "formation_energy_eV_per_atom": -0.201, "structure_is_from": "the Materials Project"}, {"formula": "Ba2Zn", "space_group": "I4/mmm", "share_of_atoms": 0.188, "formation_energy_eV_per_atom": -0.149, "structure_is_from": "the Materials Project"}, {"formula": "SrZn2", "space_group": "Imma", "share_of_atoms": 0.188, "formation_energy_eV_per_atom": -0.246, "structure_is_from": "the Materials Project"}], "energy_above_that_mixture_meV_per_atom": 43}, "notes_on_the_results": {"notes": ["The relaxed crystal is itself among the listed phases, one from Alexandria.", "No lower state came from starting with parallel or opposed spins."]}, "run_times": {"relaxation_and_ground_state": ["The learned potential PET-MAD, first guess at the structure, which DFT may not use (8 atoms): 21 s on 4 vCPUs (AMD EPYC).", "r²SCAN single point, 10 runs (8 atoms): from 7 s (150 k-points, light settings) to 17 s (150 k-points, spin-polarised, light settings) on 4 vCPUs (AMD EPYC), summing to 2.1 min.", "r²SCAN single point, 2 runs (16 atoms, 100 k-points, spin-polarised, light settings): 10 to 14 s each on 16 vCPUs (AMD EPYC).", "r²SCAN relaxation (8 atoms, 150 k-points, 4 steps): 14 s on 4 vCPUs (AMD EPYC).", "r²SCAN relaxation (8 atoms, 392 k-points, 4 steps): 9 s on 16 vCPUs (AMD EPYC).", "r²SCAN single point with band energies (8 atoms, 245 k-points, bands at 100 k-points): 8 s on 16 vCPUs (AMD EPYC).", "Together these used 22 vCPU-minutes."]}}